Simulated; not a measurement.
{"formula": "Mg14NiVO16", "space_group": "P4/mmm", "property": "electric field gradients and quadrupole couplings", "method": {"name": "r²SCAN+U (U = 2.4 eV on Ni and 1 eV on V)", "program": "our DFT code", "known_error": "In our tests on 74 crystals, none a known magnet or with a U, 83 quadrupole couplings lay typically 10% from the measured ones, but small ones can be far off, and in four salts with nearly degenerate d orbitals Fe's Mössbauer splittings were mostly 1.6 to 3 times too large."}, "notes": ["The gradients are for atoms at rest. Vzz is the tensor's principal value of largest size. A coupling is the size of eQVzz/h, for the isotope's tabulated quadrupole moment Q (Stone, IAEA, INDC(NDS)-0833, 2021). A site's number counts its element's sites in the structure's order.", "The gradient at Ni is less sure than the known error says. In our repeats of gradients over 0.3 × 10²¹ V/m² that passed our other checks, our DFT code's and VASP's sizes differed by over a quarter at 17 of 48 sites of Ni and 12 of 44 of Ir, against 4% of all others.", "The gradients are those of the magnetic state, whose order, uneven filling of the orbitals or slight distortion can give a site a gradient or an asymmetry that the structure's symmetry forbids. Where it makes a site's atoms differ, the largest is given. An NQR line leaves out the hyperfine field of that order, which would split it.", "The remaining notes are on the crystal's structure and ground state.", "In our tests on oxides, the gap in r²SCAN with a U missed measured ones by 0.5 eV on average, and was about as often too wide as too narrow.", "r²SCAN+U can choose the wrong magnetic order, or give one to a crystal that really has none."], "caution": "Some of these results are doubtful; see the notes after them.", "values": {"sites": {"Mg1": {"Vzz_1e21_V_per_m2": -0.48, "asymmetry": 0.59, "isotope": "25Mg", "quadrupole_coupling_size_MHz": 2.32, "highest_NQR_line_MHz": 0.658}, "Mg2": {"Vzz_1e21_V_per_m2": 0.108, "asymmetry": 0.53, "isotope": "25Mg", "quadrupole_coupling_size_MHz": 0.52, "highest_NQR_line_MHz": 0.149}, "Mg3": {"Vzz_1e21_V_per_m2": -0.056, "asymmetry": 0.6, "isotope": "25Mg", "quadrupole_coupling_size_MHz": 0.268, "highest_NQR_line_MHz": 0.076}, "Mg4": {"Vzz_1e21_V_per_m2": -0.043, "asymmetry": 0.55, "isotope": "25Mg", "quadrupole_coupling_size_MHz": 0.208, "highest_NQR_line_MHz": 0.059}, "Ni": {"Vzz_1e21_V_per_m2": 0.45, "asymmetry": 0.0, "isotope": "61Ni", "quadrupole_coupling_size_MHz": 1.76, "highest_NQR_line_MHz": 0.878}, "V": {"Vzz_1e21_V_per_m2": -0.98, "asymmetry": 0.0, "Vzz_axis": "along c (towards a neighbouring O)", "isotope": "51V", "quadrupole_coupling_size_MHz": 1.23, "highest_NQR_line_MHz": 0.264}, "O1": {"Vzz_1e21_V_per_m2": 5.02, "asymmetry": 0.0, "isotope": "17O", "quadrupole_coupling_size_MHz": 3.11, "highest_NQR_line_MHz": 0.932}, "O2": {"Vzz_1e21_V_per_m2": 1.74, "asymmetry": 0.0, "isotope": "17O", "quadrupole_coupling_size_MHz": 1.08, "highest_NQR_line_MHz": 0.323}, "O3": {"Vzz_1e21_V_per_m2": 0.197, "asymmetry": 0.48, "isotope": "17O", "quadrupole_coupling_size_MHz": 0.122, "highest_NQR_line_MHz": 0.035}, "O4": {"Vzz_1e21_V_per_m2": -0.116, "asymmetry": 0.85, "isotope": "17O", "quadrupole_coupling_size_MHz": 0.072, "highest_NQR_line_MHz": 0.019}, "O5": {"Vzz_1e21_V_per_m2": 2.44, "asymmetry": 0.08, "isotope": "17O", "quadrupole_coupling_size_MHz": 1.51, "highest_NQR_line_MHz": 0.453}, "O6": {"Vzz_1e21_V_per_m2": 0.97, "asymmetry": 0.17, "isotope": "17O", "quadrupole_coupling_size_MHz": 0.599, "highest_NQR_line_MHz": 0.179}}}, "structure": {"cell": {"a": 8.422, "c": 4.214}, "sites": [["Mg", "2e", 0, 0.5, 0.5], ["Mg", "4k", 0.2489, 0.2489, 0.5], ["Mg", "4l", 0.2489, 0, 0], ["Mg", "4n", 0.2489, 0.5, 0], ["Ni", "1b", 0, 0, 0.5], ["V", "1d", 0.5, 0.5, 0.5], ["O", "1a", 0, 0, 0], ["O", "1c", 0.5, 0.5, 0], ["O", "2f", 0, 0.5, 0], ["O", "4j", 0.2499, 0.2499, 0], ["O", "4m", 0.2503, 0, 0.5], ["O", "4o", 0.245, 0.5, 0.5]], "relaxed_in": "r²SCAN+U (U = 2.4 eV on Ni and 1 eV on V)", "starting_structure": "a calculated one from the Materials Project"}, "ground_state": {"method": "r²SCAN+U", "program": "our DFT code", "energy_above_hull_meV_per_atom": 32, "magnetic_order": "antiferromagnetic"}, "notes_on_the_results": {"notes": ["By Löwdin's projections, V's d orbitals hold 3.72 electrons, and dxy + dx²−y² − (dxz + dyz)/2 − dz² is −0.01, with z along the axis of Vzz. These counts move charge from anions to cations, so they compare only between sites with like neighbours, and to about 0.03 electron. A positive imbalance makes Vzz more positive, but uneven p orbitals, which aren't counted, often outweigh it.", "Where the asymmetry is near 1, Vzz's sign and axis say little.", "The remaining notes are on the crystal's structure and ground state.", "The lowest calculated mixture of competing phases rests on the fitted energy of Ni, with which that metal's compounds are usually off by 0.1 eV for each of its atoms, and seldom by over 0.3. Alloys and other metal-rich compounds of Ni are left out in r²SCAN+U, and one of them might lower the mixture."]}, "run_times": {"this_property": ["Our DFT code, r²SCAN+U single point with electric field gradients (64 atoms, 5×5×5 k-mesh, spin-polarised): 52 s on 16 vCPUs (AMD EPYC).", "Our DFT code, r²SCAN+U single point (64 atoms, 5×5×5 k-mesh, spin-polarised): 73 s on 16 vCPUs (AMD EPYC).", "Together these used 33 vCPU-minutes."]}}